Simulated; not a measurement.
{"formula": "Y2PtAuIn4", "space_group": "Amm2", "property": "electric field gradients and quadrupole couplings", "method": {"name": "r²SCAN", "program": "dft", "known_error": "These runs use's own PAW data, which differ from the ground state's."}, "notes": ["The gradients are for atoms at rest. Vzz is the tensor's principal value of largest size. A coupling is the size of eQVzz/h, for the isotope's tabulated quadrupole moment Q (Stone, IAEA, INDC(NDS)-0833, 2021). A site's number counts its element's sites in the structure's order.", "Spin–orbit coupling is left out, which can move the gradients at and beside Pt, Au and In. In our tests it moved some heavy elements' by next to nothing, and Bi's in Bi₂Se₃ by over half.", "We haven't compared a gradient at Pt with measurement, so the known error doesn't cover it."], "caution": "Some of these results are doubtful; see the notes after them.", "structure": {"cell": {"a": 7.411, "b": 4.524, "c": 10.651}, "sites": [["Y", "2a", 0, 0, 0], ["Y", "2b", 0.5, 0, 0.1534], ["Pt", "2a", 0, 0, 0.2847], ["Au", "2b", 0.5, 0, 0.8665], ["In", "4c", 0.1976, 0, 0.7095], ["In", "4c", 0.2953, 0, 0.4419]], "relaxed_in": "r²SCAN", "starting_structure": "a calculated one from the Open Quantum Materials Database"}, "values": {"sites": {"Y1": {"Vzz_1e21_V_per_m2": 6.75, "asymmetry": 0.86}, "Y2": {"Vzz_1e21_V_per_m2": 4.48, "asymmetry": 0.85}, "Pt": {"Vzz_1e21_V_per_m2": 12.2, "asymmetry": 0.09}, "Au": {"Vzz_1e21_V_per_m2": 11.4, "asymmetry": 0.44, "Vzz_axis": "along a", "isotope": "197Au", "quadrupole_coupling_size_MHz": 151, "highest_NQR_line_MHz": 77.8}, "In1": {"Vzz_1e21_V_per_m2": 8.9, "asymmetry": 0.39, "isotope": "115In", "quadrupole_coupling_size_MHz": 166, "highest_NQR_line_MHz": 27.3}, "In2": {"Vzz_1e21_V_per_m2": 4.45, "asymmetry": 0.5, "isotope": "115In", "quadrupole_coupling_size_MHz": 83.1, "highest_NQR_line_MHz": 13.6}}}, "ground_state": {"method": "r²SCAN", "program": "dft", "energy_above_hull_meV_per_atom": 23, "magnetic_order": "none"}, "notes_on_the_results": {"notes": ["By Löwdin's projections in the DFT code, Au's d orbitals hold 9.56 electrons, and dxy + dx²−y² − (dxz + dyz)/2 − dz² is 0.00, with z along the axis of Vzz. These counts move charge from anions to cations, so they compare only between sites with like neighbours, and to about 0.03 electron. A positive imbalance makes Vzz more positive, but uneven p orbitals, which aren't counted, often outweigh it.", "The gradient at Pt is what is left of large parts that cancel.", "The gradient at Au is less sure than the known error says. Those of linear gold(I) were 11 to 38% too small, and those of square-planar gold(III) up to 1.9 mm/s off, most of all where the measured one is near zero.", "At Y1, Y2, Pt, In1 and In2, a coarser mesh of k-points may change the gradient by up to a quarter, or by 0.04 × 10²¹ V/m² where it is small.", "Where the asymmetry is near 1, Vzz's sign and axis say little."]}, "run_times": {"this_property": ["r²SCAN single point with electric field gradients (8 atoms, 2,240 k-points): 3.2 min on 4 vCPUs (Intel Xeon).", "r²SCAN single point with electric field gradients on a coarser k-mesh as a check (8 atoms, 1,120 k-points): 50 s on 4 vCPUs (Intel Xeon).", "r²SCAN single point (8 atoms, 540 k-points): 45 s on 4 vCPUs (AMD EPYC).", "Together these used 19 vCPU-minutes."]}}